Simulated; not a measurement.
{"formula": "SrV2F12", "space_group": "P-4m2", "property": "Seebeck coefficient against doping and temperature", "of": {"carriers": "electrons"}, "method": {"name": "Boltzmann equation at a constant relaxation time, on HSE06's bands with spin–orbit coupling, as our own script fitted them to its levels and r²SCAN's", "program": "The DFT code and BoltzTraP2 26.3.1", "known_error": "In our only tests with gaps over 1 eV in r²SCAN, on three oxides and TiCoSb, whose gaps reach 2.2 eV, it fell short of all 14 measured coefficients, typically by a third. Our checks add no k-points between the lines that a note describes, so a value can occasionally be off by several times what they show, above all where many bands cross near an edge, as in a supercell."}, "notes": ["Each mass is that of one parabolic band with as many electrons and the same conductivity or Seebeck coefficient.", "While one sign of carrier conducts, the coefficient depends on how the relaxation time changes with energy, and not on its length. The second set of values has scattering in proportion to the density of states, which in doped crystals missed measurements by more, nearly always falling short, and sometimes had the wrong sign.", "Doping only moves the Fermi level in the static crystal's bands, which is crude at 10²¹ per cm³. Phonon drag and polarons are left out, and whether the crystal can be so doped or so heated isn't calculated.", "The remaining notes are on the crystal's structure and ground state.", "The gap of a halide in r²SCAN+rVV10 is typically 25 to 35% too narrow, by our tests."], "caution": "Some of these results are doubtful; see the notes after them.", "values": {"net_doping_per_cm3": [1e+18, 1e+19, 1e+20, 1e+21], "seebeck_coefficient_microvolt_per_K": {"300 K": [-734, -536, -339, -154], "600 K": [-821, -622, -424, -229], "900 K": [-864, -666, -467, -270]}, "seebeck_coefficient_with_scattering_by_density_of_states_microvolt_per_K": {"300 K": [-682, -484, -286, -95], "600 K": [-766, -568, -369, -173], "900 K": [-816, -618, -419, -221]}, "seebeck_coefficient_by_axis_microvolt_per_K": {"a": {"300 K": [-733, -535, -338, -152], "600 K": [-816, -618, -420, -225], "900 K": [-860, -661, -463, -265]}, "c": {"300 K": [null, null, null, null], "600 K": [-977, -778, -579, -374], "900 K": [-958, -759, -560, -359]}}, "conductivity_over_relaxation_time_1e18_per_ohm_m_s": {"300 K": [0.0041, 0.041, 0.4, 3.6], "600 K": [0.0022, 0.022, 0.22, 2.0], "900 K": [0.0013, 0.013, 0.13, 1.2]}, "conductivity_over_relaxation_time_by_axis_1e18_per_ohm_m_s": {"a": {"300 K": [0.0061, 0.061, 0.6, 5.3], "600 K": [0.0032, 0.032, 0.32, 2.9], "900 K": [0.0019, 0.019, 0.19, 1.8]}, "c": {"300 K": [null, null, null, null], "600 K": [0.00017, 0.0017, 0.017, 0.18], "900 K": [0.00018, 0.0018, 0.018, 0.18]}}, "fermi_level_above_the_conduction_band_bottom_eV": {"300 K": [-0.17, -0.1, -0.04, 0.03], "600 K": [-0.4, -0.28, -0.16, -0.04], "900 K": [-0.66, -0.48, -0.3, -0.12]}, "conductivity_mass_in_electron_masses": {"300 K": [6.9, 6.9, 7.0, 7.9], "600 K": [13, 13, 13, 14], "900 K": [21, 22, 22, 23]}, "seebeck_mass_in_electron_masses": {"300 K": [6.5, 6.5, 6.4, 6.4], "600 K": [6.3, 6.3, 6.3, 6.2], "900 K": [5.9, 5.9, 5.9, 5.7]}, "highest_power_factor_over_relaxation_time_1e10_W_per_m_K2_s": {"300 K": 8.5, "600 K": 10, "900 K": 8.9}, "doping_at_that_power_factor_per_cm3": {"300 K": 8e+20, "600 K": 1e+21, "900 K": 1e+21}, "seebeck_coefficient_at_that_power_factor_microvolt_per_K": {"300 K": -168, "600 K": -229, "900 K": -270}, "gap_of_these_bands_eV": 4.82}, "structure": {"cell": {"a": 5.224, "c": 8.033}, "sites": [["Sr", "1a", 0, 0, 0], ["V", "2g", 0, 0.5, 0.2717], ["F", "2g", 0, 0.5, 0.033], ["F", "2g", 0, 0.5, 0.4843], ["F", "8l", 0.2343, 0.2582, 0.2469]], "relaxed_in": "r²SCAN+rVV10", "starting_structure": "a calculated one, made by putting other elements into a structure from the Materials Project or the Crystallography Open Database and relaxing it with the learned potential PET-OMat"}, "ground_state": {"method": "r²SCAN+rVV10", "program": "dft", "energy_above_hull_meV_per_atom": 55, "magnetic_order": "none"}, "notes_on_the_results": {"notes": ["The electrons are so heavy that they may hop rather than move in bands, which the calculation assumes.", "The bands are r²SCAN's, corrected by a fit to HSE06's own levels at 35 k-points. Near the edges the fit misses a point that is left out of it by about 2 meV, on average.", "The bands have a gap of 4.82 eV, against a gap of 3.31 eV in r²SCAN with spin–orbit coupling.", "Within 0.3 eV of their bottom, the conduction bands have minima at Z (one valley), at Γ (one valley, 0.04 eV higher), at M (one valley, 0.14 eV higher), at Γ (one valley, 0.15 eV higher) and further off at other points. Valleys with a barrier of under 15 meV between them count as one. Where two bands cross, the interpolation can make the crossing look like a valley.", "The sums count the calculated bands' states within 1.2 eV of the band edges, with BoltzTraP2's limit on the Fermi function's argument (fd._FD_XMAX) set to 60. For the second set, our script finds the mean squared velocity at each energy in bins of 0.005 meV, on up to eight randomly shifted k-meshes.", "BoltzTraP2 interpolated the bands from 110 k-points that symmetry leaves distinct, and misses further points near the edges by about 1 meV. The crystal's lattice planes lie up to 8.0 Å apart, so each k-point near a band edge was put on a line of 20 across the zone, at right angles to those planes. As a check, the sums were repeated with lines of half as many, and with a Fourier series that is smoother from one line to the next, each time with other random shifts. That changes the given tables of Seebeck coefficients and conductivities by 1% or less, with a coefficient's size taken as at least 86 μV/K and at most 500. The values along an axis are null wherever it conducts under 2% as well as the best, since the fit's errors of a few meV can exceed the bands' own dispersion along it.", "The values without an axis are for grains of all orientations side by side. It can conduct under 5% as well along c as it does at best, so the coefficient there is of little use.", "The highest power factor is sought among the dopings of 10¹⁷ to 10²¹ per cm³ that give the coefficient the carriers' own sign, and leave the Fermi level within 0.5 eV of the gap. At 600 and 900 K it is still rising at one of those limits.", "The remaining notes are on the crystal's structure and ground state.", "The crystal lies 55 meV per atom above another structure of this formula, one built by analogy with a form of MgCr₂F₁₂, in space group P-1."]}, "run_times": {"this_property": ["r²SCAN single point, 2 runs (15 atoms): 8 s (36 k-points) and 22 s (245 k-points) on 4 vCPUs (AMD EPYC).", "r²SCAN single point with band energies, 2 runs (15 atoms, 36 k-points): 9 s (bands at 9 k-points) and 13 s (bands at 41 k-points) on 4 vCPUs (AMD EPYC).", "r²SCAN+SOC single point with band energies, 3 runs (15 atoms, 36 k-points): from 8 s (bands at 6 k-points) to 31 s (bands at 30 k-points) on 16 vCPUs, summing to 69 s.", "Gaussian-process model of a hybrid's correction to the bands, 3 runs: 2 s each on 4 vCPUs (AMD EPYC), summing to 6 s.", "HSE06+SOC single point with band energies, 2 runs (15 atoms, 18 k-points, light settings): 2.1 min (bands at 11 k-points) and 5.5 min (bands at 18 k-points) on 16 vCPUs (Intel Xeon).", "r²SCAN+SOC single point with band energies (15 atoms, 36 k-points, bands at 86 k-points): 86 s on 16 vCPUs (Intel Xeon).", "BoltzTraP2, band interpolation and Boltzmann transport, 3 runs (15 atoms, 44 bands): from 37 s to 49 s (both of those: 110 irreducible k-points) on 4 vCPUs (AMD EPYC), summing to 2.1 min.", "BoltzTraP2, band interpolation and search for valleys (15 atoms, 44 bands, 30 irreducible k-points): 3 s on 4 vCPUs (AMD EPYC).", "Together these used 2.9 vCPU-hours."]}}